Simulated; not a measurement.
{"formula": "Sr3AlAs3", "space_group": "Cmce", "property": "point defect", "of": {"defect": "interstitial Sr"}, "method": {"name": "r²SCAN+rVV10 supercell at one k-point, searched from several starting structures in PBEsol, corrected for its size, and set against HSE06's band edges", "program": "VASP 6.6.1, with our DFT code for the band edges and the permittivity, and pydefect 0.10.1 for the correction"}, "notes": ["Charges from +2 to 0 were calculated, in a supercell of 56 atoms whose images lie 10.1 Å apart. There, at one mean-value k-point, away from Γ, VASP relaxed six defect structures with PBEsol, and then, with r²SCAN+rVV10, the best at each charge that the defect held. A relaxation stops, often at its first step in the second functional, once it is predicted to gain under 4 meV more in the first or 8 meV in the second, and that gain is counted. One that runs out of steps may have up to 50 meV left. The size correction (after Kumagai and Oba) uses a static permittivity of 14.7 to 16.5 by axis.", "Only its likeliest places were calculated, so a lower one may have been missed. Only the nearest neighbours are listed, so longer bonds may be left out.", "The remaining notes are on the crystal's structure and ground state.", "The gap in r²SCAN+rVV10 is typically 20 to 30% too narrow, by our tests."], "caution": "Some of these results are doubtful; see the notes after them.", "structure": {"cell": {"a": 19.129, "b": 6.564, "c": 12.688}, "sites": [["Sr", "8f", 0, 0.174, 0.1512], ["Sr", "16g", 0.1769, 0.1877, 0.8687], ["Al", "8d", 0.4153, 0, 0], ["As", "8f", 0, 0.2096, 0.3976], ["As", "16g", 0.1586, 0.2042, 0.6201]], "relaxed_in": "r²SCAN+rVV10", "starting_structure": "a measured one from the Crystallography Open Database"}, "values": {"host_band_gap_eV": 1.58, "stable_charges": [2, 1, 0], "further_charges_may_be_stable": true, "transition_levels": [{"charges": "+2/+1", "above_valence_band_eV": 1.46, "below_conduction_band_eV": 0.12, "kind": "shallow donor"}, {"charges": "+1/0", "above_valence_band_eV": null, "below_conduction_band_eV": null}], "formation_energy_with_fermi_level_at_valence_band_top_eV": {"+2": 1.05, "+1": 2.51, "0": 4.06}, "formation_energy_with_fermi_level_in_mid_gap_eV": 2.63, "growth_for_these_energies": {"favours_the_defect": "most", "chemical_potentials_from_elements_at_0_K_eV": {"Sr": -0.89}, "in_equilibrium_with": ["solid Sr₃As₂ (structure by analogy)", "solid SrAl₄ from the Materials Project"]}, "opposite_growth": {"chemical_potentials_from_elements_at_0_K_eV": {"Sr": -2.17}, "in_equilibrium_with": ["solid Sr₃Al₂As₄ from the Materials Project", "solid SrAs from the Materials Project"], "adds_to_formation_energy_eV": 1.28}}, "ground_state": {"method": "r²SCAN+rVV10", "program": "our DFT code", "energy_above_hull_meV_per_atom": 0, "magnetic_order": "none"}, "notes_on_the_results": {"notes": ["Aligned by the mean electrostatic potential, HSE06's valence-band top lies 0.23 eV below r²SCAN+rVV10's, and its conduction-band bottom 0.10 eV above r²SCAN+rVV10's, whose gap is 1.26 eV with the supercell's settings. Unless it is said below, a deep level stays put while those edges move, so its depth changes by that edge's shift.", "The level (+2/+1) is shallow: no deeper state of its electron was found by a search that began in PBEsol, and a hydrogen-like model with a calculated band mass of 0.55 free-electron masses binds it by roughly 0.12 eV. The level (+1/0) is shallow: no deeper state of its electron was found by a search that began in PBEsol, and a hydrogen-like model with a calculated band mass of 0.55 free-electron masses binds it by roughly 0.031 eV. It isn't clear whether one of its orbitals shifts with a band edge from r²SCAN to HSE06, which leaves its donor level and its acceptor level unsettled.", "At a charge of +2, it has 4 As at 2.88 Å, 4 Sr at 3.20 Å and 2 Al at 3.28 Å.", "From its element at 0 K, whatever else that would form, it costs 0.89 eV less.", "No run was made at a negative charge, since the search stops where PBEsol shows no level of the defect's own for more electrons, so such a state isn't ruled out.", "These numbers aren't settled, and are only for information. Counted from the valence-band top, the runs put the level (+1/0) at 1.55 eV.", "The remaining notes are on the crystal's structure and ground state.", "Learned potentials relaxed some other structures of this formula and put them higher, and DFT didn't calculate them, so one may still be lower."], "on_the_method": {"known_error": "This sort of defect wasn't checked systematically, but donors' levels deeper than 0.1 eV were 0.4 eV from measured ones on average, and anion vacancies' 0.6 eV; formation energies were 0.5 eV off for Schottky and Frenkel pairs, nearly all in halides, and a like calculation of neutral oxygen vacancies was 0.8 eV off."}}, "run_times": {"this_property": ["Our DFT code, r²SCAN single point (28 atoms, 12 k-points): 18 s on 4 vCPUs (AMD EPYC).", "Our DFT code, r²SCAN single point (28 atoms, 48 k-points): 16 s on 16 vCPUs (AMD EPYC).", "Our DFT code, r²SCAN single point with band energies (28 atoms, 12 k-points, bands at 31 k-points): 17 s on 16 vCPUs (AMD EPYC).", "Our DFT code, r²SCAN single point with band energies (28 atoms, 12 k-points, bands at 4 k-points): 22 s on 4 vCPUs (AMD EPYC).", "Our DFT code, HSE06 single point (28 atoms, 12 k-points): 2.5 min on 32 vCPUs (AMD EPYC).", "Our DFT code, r²SCAN single point with band energies (28 atoms, 45 k-points, bands at 4 k-points): 46 s on 4 vCPUs (Intel Xeon 6975P-C).", "Our DFT code, r²SCAN DFPT Γ-point phonons, permittivity and Born charges with their ground state (28 atoms, 45 k-points, further k-points of its own for the field's response): 18 min on 16 vCPUs (AMD EPYC).", "pydefect, finite-size charge corrections, 6 runs: 2 to 3 s each on 4 vCPUs (AMD EPYC), summing to 14 s.", "Its runs, timed or not, include those on the perfect crystal, and any on an element, but not those behind its hull of competing phases."]}}